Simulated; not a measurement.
{"property": "core-level binding energies and their shifts (XPS)", "surface": "bare GaN(10-10)", "species": "EtSH (ethanethiol), after a reaction on the surface. It is split into C2H5S (bonded to the surface's Ga) and H (bonded to the surface's N). Within the adsorbate 1 S–H bond opened.", "structure_from": "r²SCAN+rVV10 in our DFT code relaxed it, after a search with a learned potential. That search was for the whole adsorbate and met this product on the way, so other products may lie lower, and the barrier to it wasn't calculated. In that functional it lies at -2.85 eV from the clean slab and the free adsorbate.", "series": ["Core levels of the products of the adsorption of ethyl compounds, EtX, on bare GaN(10-10), changing the head group X", "Core levels of the products of the adsorption of EtSH on the bare nonpolar faces of hexagonal semiconductors, changing the compound", "Core levels of the products of the adsorption of EtSH on GaN(10-10), changing how the surface is ended"], "slab": "The slab was cut from the bulk crystal, with 4 bilayers and a bare, relaxed back. The lowest 2 are held. Here its cell has 48 Ga, 48 N, 2 C, S and 6 H in all, on 0.99 nm², which makes 1.01 of the added species per nm².", "definition": "A binding energy is the energy that takes one electron out of that atom's core shell, with the other electrons relaxed and the nuclei held, as in the main line of an X-ray photoelectron spectrum (XPS). It counts from the clean face's vacuum level, with the substrate's own lines held where they are on the clean face, as spectra are aligned in practice. A measured spectrum counts from the sample's Fermi level, and so lies several eV lower, so it's the distances between the lines here, the substrate's included, that compare with one. A shift is this line less the other, so that a positive one is a higher binding energy. Its initial-state part is the change in the depth of the shell's Kohn–Sham level without a hole, and its final-state part is the rest, which is negative where the hole is better screened. Satellites, multiplets and vibrations are left out.", "method": "Plane-wave PAW DFT in VASP 6.6.1, in r²SCAN, HSE06 and PBEsol, all on that one structure, with a cutoff of 450 eV, real-space projectors, Gaussian smearing of 0.05 eV, the Γ point, and the Coulomb kernel cut off across the vacuum. The PAW files are Ga_d, N_GW, C, S_GW and H. Each energy is the difference of two self-consistent total energies, with and without the hole (ΔSCF). The hole is spherical and has no spin, and the rest of the core is frozen. The runs have no spin. The electron leaves the slab. Our own classical correction turns the thin slab, with a hole in every cell, into a thick solid with one hole. It treats the hole as a charge in a layered dielectric (after Komsa and Pasquarello, Phys. Rev. Lett. 110, 095505, 2013), whose permittivity is the slab's own answer to a field in r²SCAN. With a hole the bands' fillings are held, with few or no empty bands, so VASP's warnings of too few bands and of their order are expected. The energy is minimised until a step gains under 3 meV, or for at most 16 steps (twice, if those still gain over 30), in PBEsol from the ground state's orbitals, and then in each other functional from the last one's. That aims at the state which grows out of the ground state, though where the hole pulls an empty level down, electrons can drift into it. Charges are Bader's, from critic2, and count the hole's own. They're only a rough guide to a shift, since a hole makes its atom's basin swell, and the border between two atoms of one element moves easily. So a species' gain of Bader electrons overstates what the hole draws from the slab, most of all where its atom is bonded to the surface. A bond here is a distance within about 0.4 Å of the sum of two covalent radii.", "scale": "The calculation gives only differences, so each functional is made to match one measured line of each element, which no shift depends on: S 2p3/2 at 170.2 eV in H2S gas (as given by Jolly, 1980); C 1s at 290.84 eV in CH4 gas (as given by Wang and Chong, 2025); Ga 2p3/2 at 1116.4 eV from the Fermi level in gallium (as given by the X-Ray Data Booklet), with HSE06 made to match r²SCAN on GaMe3 gas instead; N 1s at 405.52 eV in NH3 gas (as given by Jana and Herbert, 2023). ", "known_errors": "Our lab check was on OH, water and small molecules on oxides, half of them on TiO₂. r²SCAN missed 14 measured shifts between two lines of one element in one sample by 0.30 eV on average, or 11% of their mean size (HSE06 by 0.31 eV and PBEsol by 0.29 eV), and by 1.1 at most, and had the right sign in 14 of the 14 of 0.2 eV or more. It missed 4 distances between lines of unlike elements by 0.34 eV on average, or 0.16% (HSE06 by 0.26 eV and PBEsol by 0.53 eV), and by 0.5 at most. That met our own marks. It had no case like this one, with such a species on this sort of substrate, so these values' errors may be larger. The scale of Ga is set in a metallic crystal, and carries over to other materials less well. On such scales r²SCAN's binding energies of gases were off from measurements by -0.1 to +0.1 eV for Sn, -1.2 to -0.3 eV for Ti, -1.1 to -0.3 eV for Cr, +0.3 to +0.4 eV for Fe and +0.2 to +0.9 eV for Co (at most 0.3%), and no other element was tested. A distance between such a line and another element's has that error too, and shifts between like compounds should be surer. On the molecules by which we chose the PAW files, r²SCAN's shifts differed on average from those of all-electron PySCF, whose whole core relaxes, by 0.29 eV for S (6%; 6 molecules; 0.05 eV in the final-state part alone), 0.05 eV for C (1%; 10 molecules; 0.03 eV in the final-state part alone), 0.04 eV for Ga (2%; 4 molecules; 0.29 eV in the final-state part alone) and 0.04 eV for N (1%; 8 molecules; 0.02 eV in the final-state part alone). In tests on a few insulators and semiconductors, a line moved by 0.03 eV on average and 0.16 at most with the holes twice as far apart, at the same coverage (21 holes, in PBEsol); by 0.03 eV on average and 0.10 at most with a thicker slab (9 holes, in PBEsol); by 0.01 eV on average and 0.08 at most with a finer k-mesh (15 holes, in PBEsol); by 0.03 eV on average and 0.13 at most with a cutoff of 600 eV and exact projectors (9 holes, in r²SCAN). Between our thin slabs of one compound, the distance of the substrate's own lines from each other varies by up to about 0.4 eV (0.7 in SrTiO₃). No shift of a surface species from a free molecule was checked against measurements, and such a one also has the error of the face's vacuum level. The lines are for this coverage, and include the field of the species in the other cells. In three PBEsol tests outside metals, a quarter of the coverage moved a line by 0.14 to 0.37 eV, or 14 to 27% of the species' change to the vacuum level. A line also depends on its structure: bonds 0.02 Å shorter moved one molecule's Hf 4f by 0.22 eV.", "substrate": {"about": "Its own lines are of a hole on one atom near the clean slab's middle, which is only 5 Å under its outermost atoms, moved by their initial-state shifts to the mean of that element's atoms there.", "binding_energy_eV": {"Ga 2p3/2": {"r²SCAN": 1121.56, "HSE06": 1121.52, "PBEsol": 1121.49}, "N 1s": {"r²SCAN": 401.79, "HSE06": 401.79, "PBEsol": 402.08}}, "electronic_permittivity_in_the_slab's_middle_in_r²SCAN": 5.9, "change_of_the_vacuum_level_from_the_clean_face's_in_r²SCAN_eV": -0.04}, "lines": [{"line": "S 2p3/2", "atom": "S1", "which_is": "S in C2H5S, bonded to C, and to Ga of the surface", "atoms_like_it_with_itself": 1, "bond_lengths_ang": {"C": [1.83], "surface Ga": [2.23]}, "height_over_the_clean_face's_outermost_heavy_atom_ang": 2.3, "binding_energy_eV": {"r²SCAN": 166.51, "HSE06": 166.47, "PBEsol": 166.64}, "shifts": [{"from": "free EtSH's S bonded to H and C", "eV": {"r²SCAN": -2.66, "HSE06": -2.73, "PBEsol": -2.58}, "initial-state_part_in_r²SCAN_eV": -0.48, "final-state_part_in_r²SCAN_eV": -2.18}], "in_r²SCAN": {"bader_charge_without_and_with_the_hole_e": [-0.52, -0.27], "species'_gain_of_bader_electrons_with_the_hole": 0.34, "correction_for_the_hole's_images_already_included_eV": 3.52}}, {"line": "C 1s", "atom": "C2", "which_is": "C in C2H5S, bonded to 2 H, C and S", "atoms_like_it_with_itself": 1, "bond_lengths_ang": {"H": [1.09, 1.09], "C": [1.52], "S": [1.83]}, "height_over_the_clean_face's_outermost_heavy_atom_ang": 2.8, "binding_energy_eV": {"r²SCAN": 289.79, "HSE06": 289.76, "PBEsol": 289.82}, "shifts": [{"from": "free EtSH's C bonded to 2 H, C and S", "eV": {"r²SCAN": -1.75, "HSE06": -1.79, "PBEsol": -1.77}, "initial-state_part_in_r²SCAN_eV": -0.13, "final-state_part_in_r²SCAN_eV": -1.62}], "in_r²SCAN": {"bader_charge_without_and_with_the_hole_e": [-0.06, -1.07], "species'_gain_of_bader_electrons_with_the_hole": 0.21, "correction_for_the_hole's_images_already_included_eV": 3.64}}, {"line": "C 1s", "atom": "C3", "which_is": "C in C2H5S, bonded to 3 H and C", "atoms_like_it_with_itself": 1, "bond_lengths_ang": {"H": [1.09, 1.09, 1.1], "C": [1.52]}, "height_over_the_clean_face's_outermost_heavy_atom_ang": 2.7, "binding_energy_eV": {"r²SCAN": 289.55, "HSE06": 289.55, "PBEsol": 289.52}, "shifts": [{"from": "free EtSH's C bonded to 3 H and C", "eV": {"r²SCAN": -1.35, "HSE06": -1.35, "PBEsol": -1.4}, "initial-state_part_in_r²SCAN_eV": 0.35, "final-state_part_in_r²SCAN_eV": -1.7}], "in_r²SCAN": {"bader_charge_without_and_with_the_hole_e": [0.03, -1.07], "species'_gain_of_bader_electrons_with_the_hole": 0.17, "correction_for_the_hole's_images_already_included_eV": 3.64}}, {"line": "Ga 2p3/2", "atom": "Ga4", "which_is": "surface Ga bonded to 3 N, and to S of the species", "atoms_like_it_with_itself": 1, "bond_lengths_ang": {"N": [1.95, 1.96, 1.97], "species S": [2.23]}, "height_over_the_clean_face's_outermost_heavy_atom_ang": 0.1, "binding_energy_eV": {"r²SCAN": 1121.84, "HSE06": 1121.83, "PBEsol": 1121.74}, "shifts": [{"from": "the substrate's own line", "eV": {"r²SCAN": 0.28, "HSE06": 0.31, "PBEsol": 0.25}, "initial-state_part_in_r²SCAN_eV": 0.19, "final-state_part_in_r²SCAN_eV": 0.09}], "in_r²SCAN": {"bader_charge_without_and_with_the_hole_e": [1.53, 1.79], "correction_for_the_hole's_images_already_included_eV": 3.25}}, {"line": "N 1s", "atom": "N5", "which_is": "surface N bonded to H and 3 Ga", "atoms_like_it_with_itself": 1, "bond_lengths_ang": {"H": [1.02], "Ga": [1.93, 1.93, 1.97]}, "height_over_the_clean_face's_outermost_heavy_atom_ang": 0.0, "binding_energy_eV": {"r²SCAN": 402.53, "HSE06": 402.52, "PBEsol": 402.72}, "shifts": [{"from": "the substrate's own line", "eV": {"r²SCAN": 0.74, "HSE06": 0.73, "PBEsol": 0.64}, "initial-state_part_in_r²SCAN_eV": 0.05, "final-state_part_in_r²SCAN_eV": 0.69}], "in_r²SCAN": {"bader_charge_without_and_with_the_hole_e": [-1.51, -1.33], "correction_for_the_hole's_images_already_included_eV": 3.17}}], "agreement_of_the_functionals": {"shifts_whose_sign_they_agree_on": 5, "shifts_whose_sign_they_disagree_on": 0, "their_mean_span": "0.08 eV, or 6% of the shifts' mean size"}, "clean_face's_top_atoms'_binding_energies_in_r²SCAN_eV": ["N bonded to 3 Ga, 0.0 Å deep: 400.98", "Ga bonded to 3 N, 0.3 Å deep: 1122.21", "Ga bonded to 4 N, 0.8 Å deep: 1121.22", "N bonded to 4 Ga, 0.9 Å deep: 402.21"], "structure": {"about": "In Å, with z along the outward normal. The atoms with lines are numbered, and the rest of the species and the slab's nearest atoms follow.", "cell_ang": [[10.845, 0.0, 0.0], [-4.937, 9.095, 0.0], [0.0, 0.0, 23.0]], "atoms": ["S1 0.00 0.00 0.00", "C2 1.69 -0.56 0.43", "C3 2.73 0.53 0.41", "Ga4 -0.03 0.29 -2.21", "N5 -0.98 2.01 -2.37", "H 3.68 0.18 0.82", "H 2.97 0.81 -0.63", "H 2.41 1.43 0.94", "H 1.96 -1.40 -0.22", "H 1.59 -0.95 1.45", "H -1.11 2.27 -1.39", "Ga -2.71 1.79 -3.18", "Ga 0.15 3.34 -3.19", "N 1.63 0.50 -3.20", "N -1.12 -0.99 -3.21", "Ga 2.65 1.95 -2.54", "N -9.36 -2.52 -2.35", "N -6.57 -1.02 -2.32", "Ga -8.26 -1.20 -3.14", "N -2.37 1.27 -5.05", "N 0.40 2.77 -5.05", "Ga -11.07 -2.71 -3.11", "N -9.51 -5.58 -3.21", "N -6.71 -4.07 -3.21", "N 1.80 3.54 -2.31", "N -3.77 0.51 -2.31", "N 4.44 2.00 -3.19", "Ga -2.89 -1.07 -2.56", "Ga 1.32 1.06 -5.07", "Ga -1.43 -0.44 -5.07", "Ga -8.51 -4.09 -2.62", "Ga -5.47 0.29 -3.11"]}, "run_times": ["the ground state of a slab in VASP, in PBEsol and then r²SCAN and then HSE06, with its answer to a field (105 atoms): 1,922 s on 16 vCPUs (AMD EPYC).", "a core hole of a slab in VASP, in PBEsol and then r²SCAN and then HSE06, 5 runs (105 atoms): 759 to 1,572 s each on 16 vCPUs (AMD EPYC, Intel Xeon)."]}